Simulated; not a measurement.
{"formula": "ZnF2", "space_group": "P4_2/mnm", "property": "relaxed structure and ground state", "method": {"name": "r²SCAN", "program": "ABINIT 10.8.3", "in_general": "The crystal is relaxed with density functional theory in ABINIT, a plane-wave PAW code, using r²SCAN, a meta-GGA functional, with spin. DFT starts from a learned potential's guess (PET-MAD or PET-OMat) where that lies near the starting structure, and from the starting structure too where the guess goes far. A few collinear magnetic orders are tried wherever a moment survives, and the relaxation keeps the starting symmetry unless such an order lowers it. All this is at 0 K, for perfectly ordered crystals, without zero-point energy, spin–orbit coupling, a Hubbard U or long-range dispersion forces. ABINIT's PAW files are the JTH set, which was made with PBE.", "caveats": ["With this program's PAW files, the formation energies of some oxides, nitrides and fluorides lay 0.04 to 0.07 eV per atom from another program's in tests."]}, "structure": {"cell": {"a": 4.705, "c": 3.128}, "sites": [["Zn", "2a", 0, 0, 0], ["F", "4f", 0.3031, 0.3031, 0]], "relaxed_in": "r²SCAN", "starting_structure": "a measured one from the Crystallography Open Database", "before_relaxation": {"space_group": "P4_2/mnm", "cell": {"a": 4.704, "c": 3.134}, "sites": [["Zn", "2a", 0, 0, 0], ["F", "4f", 0.3035, 0.3035, 0]]}}, "values": {"volume_Å3_per_atom": 11.54, "density_g_per_cm3": 4.96, "formation_energy_eV_per_atom": -2.585, "band_gap_eV": 4.23, "least_direct_gap_eV": 4.23, "magnetic_order": "none"}, "measured": ["Measured at 293 K: a = 4.704 Å and c = 3.134 Å (O'Toole and Streltsov, Acta Crystallographica B, 2001; COD 2103615). The relaxed volume is 0.1% smaller. In the measured cell, the relaxed fractional coordinates put every atom within 0.01 Å of its measured place."], "notes_on_the_results": {"notes": ["Relaxed ZnF₂: space group P4_2/mnm, 6 atoms in the primitive cell, 11.54 Å³ per atom, 4.96 g/cm³", "Neighbours: Zn has 6 F (2 at 2.02 and 4 at 2.04 Å) [ZnF₆ octahedron, angles 80 to 100°]. F has 3 Zn (1 at 2.02 and 2 at 2.04 Å). The shortest Zn–Zn distance is 3.13 Å.", "Formation energy: −2.585 eV per atom, from hcp Zn (space group P6_3/mmc) and F₂ molecules.", "Magnetism: no moments survive from a start with parallel spins.", "Band gap (r²SCAN): 4.23 eV, direct, at Γ."]}, "run_times": {"this_calculation": ["ABINIT, r²SCAN single point, 2 runs (6 atoms): 35 s (300 k-points) and 38 s (72 k-points, spin-polarised, light settings) on 16 vCPUs (AMD EPYC).", "The learned potential PET-OMat, finite-difference Hessian to precondition DFT's relaxation (6 atoms): 12 s on 4 vCPUs (AMD EPYC).", "ABINIT, r²SCAN relaxation (6 atoms, 72 k-points, 2 steps): 40 s on 16 vCPUs (AMD EPYC).", "ABINIT, r²SCAN single point with band energies (6 atoms, 128 k-points, bands at 135 k-points): 50 s on 16 vCPUs (AMD EPYC).", "Together these used 44 vCPU-minutes."]}}